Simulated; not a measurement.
{"formula": "AgGa6Al2", "space_group": "P-6m2", "property": "plasma frequency and Fermi velocity", "method": {"name": "r²SCAN", "program": "The DFT code and BoltzTraP2 26.3.1", "known_error": "In our tests on 28 metals, its plasma frequencies missed the measured ones by 13% in the median and were mostly too high, most of all in the magnets Fe and FeSn, at 1.7 and 2.6 times the measured."}, "notes": ["BoltzTraP2 interpolated the bands from 1815 irreducible k-points. The sums over the Fermi surface are at 300 K, without spin–orbit coupling. The plasma frequency is Drude's, unscreened. All electrons are taken to have one mean free path λ, which isn't calculated. Correlations that make electrons heavier are left out."], "structure": {"cell": {"a": 2.893, "c": 21.469}, "sites": [["Ag", "1a", 0, 0, 0], ["Ga", "2g", 0, 0, 0.2232], ["Ga", "2g", 0, 0, 0.4388], ["Ga", "2h", "1/3", "2/3", 0.1105], ["Al", "2h", "1/3", "2/3", 0.3325]], "relaxed_in": "r²SCAN", "starting_structure": "a calculated one from the Alexandria database"}, "values": {"plasma_frequency_eV": 9.7, "rms_fermi_velocity_1e5_m_per_s": 13.2, "resistivity_times_mean_free_path_1e-16_ohm_m2": 7.48, "lowest_plasma_frequency_eV": 9.67, "highest_plasma_frequency_eV": 9.76, "resistivity_times_mean_free_path_along_best_axis_1e-16_ohm_m2": 7.35, "resistivity_times_mean_free_path_along_worst_axis_1e-16_ohm_m2": 7.76}, "ground_state": {"method": "r²SCAN", "program": "dft", "energy_above_hull_meV_per_atom": 124, "magnetic_order": "none"}, "notes_on_the_results": {"notes": ["The plasma frequency is 9.67 eV in the ab plane and 9.76 along c, with a root mean square of 9.70. On their own k-mesh, these sums have 0.36 states per eV and atom at the Fermi level.", "The resistivity times λ is 7.35 × 10⁻¹⁶ Ω m² in the ab plane and 7.76 along c, with a harmonic mean of 7.48."]}, "run_times": {"this_property": ["r²SCAN single point with band energies, 2 runs (9 atoms, 392 k-points): 21 s (bands at 60 k-points) and 27 s (bands at 112 k-points) on 4 vCPUs (AMD EPYC).", "r²SCAN single point with band energies, 8 runs (9 atoms, 392 k-points): from 14 s (bands at 306 k-points) to 30 s (bands at 908 k-points) on 16 vCPUs (AMD EPYC), summing to 2.8 min.", "BoltzTraP2, band interpolation and Boltzmann transport, 5 runs (9 atoms, 10 bands): from 12 s (60 irreducible k-points) to 30 s (1,815 irreducible k-points) on 4 vCPUs (AMD EPYC), summing to 95 s.", "Together these used 55 vCPU-minutes."]}}